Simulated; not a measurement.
{"formula": "Hg5TeSe4", "space_group": "P3m1", "property": "electric field gradients and quadrupole couplings", "method": {"name": "r²SCAN+rVV10", "program": "dft", "known_error": "In our tests on 74 crystals, 83 quadrupole couplings of various elements lay typically 10% from the measured ones, and within 25% four times in five, though small ones can be far off."}, "notes": ["The gradients are for atoms at rest. Vzz is the tensor's principal value of largest size. A coupling is the size of eQVzz/h, for the isotope's tabulated quadrupole moment Q (Stone, IAEA, INDC(NDS)-0833, 2021). A site's number counts its element's sites in the structure's order. The gradients are calculated with harder PAW data than usual, which can change the gradients at elements other than Hg by about a tenth.", "Spin–orbit coupling is left out, which can move the gradients at and beside Hg and Te. In our tests it moved some heavy elements' by next to nothing, and Bi's in Bi₂Se₃ by over half."], "caution": "Some of these results are doubtful; see the notes after them.", "structure": {"cell": {"a": 4.396, "c": 36.018}, "sites": [["Hg", "1a", 0, 0, 0], ["Hg", "1a", 0, 0, 0.1952], ["Hg", "1a", 0, 0, 0.3903], ["Hg", "1a", 0, 0, 0.586], ["Hg", "1a", 0, 0, 0.7934], ["Hg", "1b", "1/3", "2/3", 0.0976], ["Hg", "1b", "1/3", "2/3", 0.2927], ["Hg", "1b", "1/3", "2/3", 0.4878], ["Hg", "1b", "1/3", "2/3", 0.6958], ["Hg", "1b", "1/3", "2/3", 0.903], ["Te", "1a", 0, 0, 0.6645], ["Te", "1a", 0, 0, 0.8717], ["Se", "1a", 0, 0, 0.0741], ["Se", "1a", 0, 0, 0.2693], ["Se", "1a", 0, 0, 0.4646], ["Se", "1b", "1/3", "2/3", 0.1717], ["Se", "1b", "1/3", "2/3", 0.367], ["Se", "1b", "1/3", "2/3", 0.5622], ["Se", "1b", "1/3", "2/3", 0.7693], ["Se", "1b", "1/3", "2/3", 0.9764]], "relaxed_in": "r²SCAN+rVV10", "starting_structure": "a calculated one from the Alexandria database"}, "values": {"sites": {"Te1": {"Vzz_1e21_V_per_m2": 10.5, "asymmetry": 0.0}, "Te2": {"Vzz_1e21_V_per_m2": 12.2, "asymmetry": 0.0}, "Se1": {"Vzz_1e21_V_per_m2": -0.87, "asymmetry": 0.0}, "Se2": {"Vzz_1e21_V_per_m2": -1.28, "asymmetry": 0.0}, "Se3": {"Vzz_1e21_V_per_m2": -1.63, "asymmetry": 0.0}, "Se4": {"Vzz_1e21_V_per_m2": -1.1, "asymmetry": 0.0}, "Se5": {"Vzz_1e21_V_per_m2": -1.47, "asymmetry": 0.0}, "Se6": {"Vzz_1e21_V_per_m2": -1.62, "asymmetry": 0.0}, "Se7": {"Vzz_1e21_V_per_m2": -0.56, "asymmetry": 0.0}, "Se8": {"Vzz_1e21_V_per_m2": -0.46, "asymmetry": 0.0}}}, "ground_state": {"method": "r²SCAN+rVV10", "program": "dft", "energy_above_hull_meV_per_atom": 34, "magnetic_order": "none"}, "notes_on_the_results": {"notes": ["At Hg1, a coarser mesh of k-points changes the gradient by 9%.", "At Hg2, a coarser mesh of k-points changes the gradient by 11%.", "At Hg3, a coarser mesh of k-points changes the gradient by 15%.", "At Hg5, a coarser mesh of k-points changes the gradient by 7%.", "At Hg6, a coarser mesh of k-points changes the gradient by 6%.", "At Hg7, a coarser mesh of k-points changes the gradient by 24%.", "At Hg8, a coarser mesh of k-points changes the gradient by 11%.", "At Hg9, a coarser mesh of k-points changes the gradient by 12%.", "At Hg10, a coarser mesh of k-points changes the gradient by 11%.", "At Te1, Te2, Se1, Se2, Se3, Se4, Se5, Se6, Se7 and Se8, a coarser mesh of k-points may change the gradient by up to a quarter, or by 0.04 × 10²¹ V/m² where it is small.", "The remaining notes are on the crystal's structure and ground state.", "The ground state's bands, in r²SCAN+rVV10, touch or overlap only slightly, and that functional can close a real gap."]}, "run_times": {"this_property": ["r²SCAN+rVV10 single point with electric field gradients, 2 runs (20 atoms, 800 eV cutoff): 2.3 min (225 k-points) and 3.9 min (441 k-points) on 16 vCPUs (AMD EPYC)."]}}